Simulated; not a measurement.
{"formula": "Ca2AgIn5", "space_group": "I4/mmm", "property": "plasma frequency and Fermi velocity", "method": {"name": "r²SCAN", "program": "The DFT code and BoltzTraP2 26.3.1", "known_error": "In our tests on 28 metals, its plasma frequencies missed the measured ones by 13% in the median and were mostly too high, most of all in the magnets Fe and FeSn, at 1.7 and 2.6 times the measured."}, "notes": ["BoltzTraP2 interpolated the bands from 641 irreducible k-points. The sums over the Fermi surface are at 300 K, without spin–orbit coupling. The plasma frequency is Drude's, unscreened. All electrons are taken to have one mean free path λ, which isn't calculated. Correlations that make electrons heavier are left out."], "values": {"plasma_frequency_eV": 5.93, "rms_fermi_velocity_1e5_m_per_s": 8.35, "resistivity_times_mean_free_path_1e-16_ohm_m2": 12.6, "lowest_plasma_frequency_eV": 5.54, "highest_plasma_frequency_eV": 6.12, "resistivity_times_mean_free_path_along_best_axis_1e-16_ohm_m2": 11.9, "resistivity_times_mean_free_path_along_worst_axis_1e-16_ohm_m2": 14.2}, "structure": {"cell": {"a": 6.506, "c": 9.34}, "sites": [["Ca", "4c", 0, 0.5, 0], ["Ag", "2a", 0, 0, 0], ["In", "2b", 0, 0, 0.5], ["In", "8f", 0.25, 0.25, 0.25]], "relaxed_in": "r²SCAN", "starting_structure": "a calculated one from the Alexandria database"}, "ground_state": {"method": "r²SCAN", "program": "dft", "energy_above_hull_meV_per_atom": 103, "magnetic_order": "none"}, "notes_on_the_results": {"notes": ["The plasma frequency is 6.12 eV in the ab plane and 5.54 along c, with a root mean square of 5.93. On their own k-mesh, these sums have 0.48 states per eV and atom at the Fermi level.", "The resistivity times λ is 11.9 × 10⁻¹⁶ Ω m² in the ab plane and 14.2 along c, with a harmonic mean of 12.6."]}, "run_times": {"this_property": ["r²SCAN single point with band energies, 2 runs (8 atoms, 6×6×6 k-mesh): 30 s (bands at 102 k-points) and 41 s (bands at 40 k-points) on 4 vCPUs (Intel Xeon).", "r²SCAN single point with band energies, 5 runs (8 atoms, 6×6×6 k-mesh): from 11 s (bands at 641 k-points) to 18 s (bands at 244 k-points) on 16 vCPUs, summing to 68 s.", "BoltzTraP2, band interpolation and Boltzmann transport, 4 runs (8 atoms, 6 bands): from 12 s (40 irreducible k-points) to 18 s (641 irreducible k-points) on 4 vCPUs (Intel Xeon), summing to 56 s.", "Together these used 27 vCPU-minutes."]}}